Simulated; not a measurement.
{"formula": "PrPt2", "space_group": "Fd-3m", "property": "orbital make-up of the electronic states", "method": {"name": "r²SCAN, with Löwdin's projections of the states", "program": "our DFT code", "known_error": "In our tests on 61 crystals, our DFT code and VASP agreed within 0.05 eV on a centre and 1 point on a share nine times in ten, but another choice of orbitals often changes a share by 10 to 60% of itself, and typically moves a centre by 0.1 eV, or by 0.3 for an early metal's d and 0.7 for a metal's p."}, "notes": ["Our DFT code projects the states on free atoms' orbitals, made orthogonal by Löwdin's method, and our own script averages over energy, so counts and shares are approximate.", "A shell's centre is the mean energy of the middle 80% of its filled states, over all its element's atoms, and its marks are the means around their 10% and 90% points. Its count includes its share of the bonds, so a formally empty shell has one too.", "Energies are from the Fermi level, and states are counted down to −12 eV, or −17 for Pr 5d. A shell may have gaps between its marks, so its centre is a mean and needn't be a level. Weight in a distant band can pull a mark far out, and the centre too.", "Densities of states are of both spins, and are converged to about 5%, except beside narrow peaks and in dips. Those at the Fermi level are averaged over about 0.1 eV, so beside a steep edge they take in its tail.", "The rest of the states lies in shells that aren't named, such as most elements' outer s, or in no orbital, as between the atoms. Most metals' empty p shells aren't projected on, so their neighbours' counts and shares take in part of that weight.", "The d shell of Pr is wide enough to take in part of the neighbours' states, so its weight in the filled states and at the Fermi level can be too high.", "These states are calculated without spin–orbit coupling, which would split Pt 5d.", "The remaining notes are on the crystal's structure and ground state.", "Pr is calculated as trivalent, with its 4f electrons held in the core, so their moment and levels are left out. Its PAW file is pslibrary's, regenerated with an added f projector that was set by agreement with VASP.", "The ground state's values with spin–orbit coupling are our DFT code's without it, plus the changes that VASP finds in r²SCAN, since our DFT code can't add it with our PAW files that hold 4f electrons in the core."], "values": {"filled_shells": {"Pr 5d": {"electrons_per_atom": 2.2, "centre_eV": -3.21, "lower_mark_eV": -5.8, "upper_mark_eV": -0.5}, "Pt 5d": {"electrons_per_atom": 8.9, "centre_eV": -3.54, "lower_mark_eV": -5.5, "upper_mark_eV": -1.5}}, "states_at_the_fermi_level_per_eV_per_atom": 0.26, "mean_states_per_eV_per_atom_in_ranges_from_the_fermi_level": {"−1.5 to 0 eV": 0.53, "−0.3 to 0 eV": 0.48, "0 to 0.3 eV": 0.24, "0 to 1.5 eV": 0.73}, "shares_at_the_fermi_level_percent": {"Pt 5d": 37, "Pr 5d": 36, "the rest": 26}, "states_at_the_fermi_level_per_eV_per_atom_of_its_element": {"Pr 5d": 0.28, "Pt 5d": 0.15}}, "structure": {"origin_choice": 2, "cell": {"a": 7.79}, "sites": [["Pr", "8a", 0.125, 0.125, 0.125], ["Pt", "16d", 0.5, 0.5, 0.5]], "relaxed_in": "r²SCAN", "starting_structure": "a measured one from the Crystallography Open Database"}, "ground_state": {"method": "r²SCAN", "program": "our DFT code", "energy_above_hull_meV_per_atom": 0, "magnetic_order_without_4f_moments": "none"}, "notes_on_the_results": {"notes": ["Within 1.5 eV of the Fermi level the density of states, per eV and atom and averaged over about 0.1 eV, is highest (1.19) at +1.25 eV. Within 1.5 eV of the Fermi level it is lowest (0.21) at +0.10 eV."]}, "run_times": {"this_property": ["Our DFT code, r²SCAN single point with density of states (6 atoms, 8×8×8 k-mesh, 15×15×15 k-mesh for the density of states): 22 s on 4 vCPUs (AMD EPYC)."]}}